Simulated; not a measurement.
{"formula": "Al2Se3", "space_group": "Cc", "property": "point defect", "of": {"defect": "Mn on Al's site", "site": ["Al", "4a", 0.0314, 0.2525, 0.5026]}, "method": {"name": "HSE06 supercell at one k-point, with the atoms held where r²SCAN+rVV10 left them after a search in PBEsol, and corrected for its size", "program": "VASP 6.6.1, with our DFT code for the band gap and the permittivities, and pydefect 0.10.1 for the correction", "known_error": "Twelve levels of V to Ni in five semiconductors, none an oxide or halide, lay 0.2 eV too near the valence band on average and up to 0.75."}, "notes": ["Charges from +4 to −4 were calculated, in a supercell of 50 atoms whose images lie 10.8 Å apart. There, at one mean-value k-point, away from Γ, VASP relaxed 56 defect structures with PBEsol, and then, with r²SCAN+rVV10, the best at each charge that the defect held. A relaxation stops, often at its first step in the second functional, once it is predicted to gain under 4 meV more in the first or 8 meV in the second, and that gain is counted. One that runs out of steps may have up to 50 meV left. The size correction (after Kumagai and Oba) uses a static permittivity of 7.6 to 8.9 by axis. Of two sites it is on the one that is lowest at a charge of +4, by 0.07 eV in PBEsol. Its other charges were started only there, and on another site its levels may differ.", "VASP then ran HSE06 on four of the defect's structures and on the perfect cell, with the atoms held. Those are the states that were stable in r²SCAN or might become so, with any other spin that lay lowest in PBEsol but that neither of the two could hold, and the hybrid hasn't tested any other charge. The valence-band top is the perfect cell's highest level, moved by r²SCAN's step from its k-point to the true top, and the gap of 3.0 eV is HSE06's by our DFT code.", "Where Mn has a partly filled d or f shell, its levels are less sure, since its structures and spins come from semilocal functionals, and a hybrid too can misplace such a shell.", "Only the nearest neighbours are listed, so longer bonds may be left out.", "The remaining notes are on the crystal's structure and ground state.", "A crystal with this formula and space group has been made, but this one began from another, predicted structure, and needn't have the same arrangement of atoms.", "The gap in r²SCAN+rVV10 is typically 20 to 30% too narrow, by our tests."], "caution": "Some of these results are doubtful; see the notes after them.", "values": {"host_band_gap_eV": 2.97, "stable_charges": [0, -1], "transition_levels": [{"charges": "0/-1", "above_valence_band_eV": 0.59, "below_conduction_band_eV": 2.38}]}, "structure": {"cell": {"a": 6.68, "b": 11.725, "c": 6.656, "beta": 108.64}, "sites": [["Al", "4a", 0, 0.0847, 0], ["Al", "4a", 0.0314, 0.2525, 0.5026], ["Se", "4a", 0.1352, 0.4152, 0.3644], ["Se", "4a", 0.1457, 0.2542, 0.8877], ["Se", "4a", 0.1586, 0.0792, 0.3837]], "relaxed_in": "r²SCAN+rVV10", "starting_structure": "a calculated one from the Alexandria database"}, "ground_state": {"method": "r²SCAN+rVV10", "program": "our DFT code", "energy_above_hull_meV_per_atom": 5, "magnetic_order": "none"}, "notes_on_the_results": {"notes": ["As the Fermi level rises through the gap, the defect's charge goes from 0 to −1. (0/−1) lies 0.59 eV above the valence-band top and 2.38 eV below the conduction-band bottom. No positive state was found to be stable in the gap.", "Counting from the valence-band top, the study from r²SCAN+rVV10's energies, in the same gap, has (0/−1) at 0.84 eV.", "At a charge of 0, with four unpaired electrons and 88% of the atoms' spin on one Mn, it has 4 Se at 2.37 to 2.54 Å, where Al had 4 Se at 2.32 to 2.44 Å. At a charge of −1, with five unpaired electrons and 98% of the atoms' spin on one Mn, it has 4 Se at 2.43 to 2.55 Å, where Al had 4 Se at 2.32 to 2.44 Å.", "In HSE06 some of the charge is in a band at a charge of +4, so that state is left out.", "HSE06 often makes so wide a gap too narrow, by a few tenths of an eV or, in the widest, by over 2 eV, so levels may lie further from one edge or both than is given, and one just inside the true gap may be missed.", "The remaining notes are on the crystal's structure and ground state.", "The crystal lies 5 meV per atom above another structure of this formula, one built by analogy with a form of GaCrSe₃, in space group Pnma."]}, "run_times": {"this_property": ["Our DFT code, r²SCAN single point, 2 runs (10 atoms): 12 s (36 k-points) and 28 s (180 k-points) on 4 vCPUs (AMD EPYC).", "Our DFT code, r²SCAN single point with band energies (10 atoms, 36 k-points, bands at 97 k-points): 10 s on 16 vCPUs (AMD EPYC).", "Our DFT code, r²SCAN single point with band energies, 2 runs (10 atoms): 12 s (36 k-points, bands at 11 k-points) and 21 s (80 k-points, bands at 4 k-points) on 4 vCPUs.", "Our DFT code, HSE06 single point (10 atoms, 36 k-points): 47 s on 16 vCPUs (Intel Xeon).", "Our DFT code, r²SCAN DFPT Γ-point phonons, permittivity and Born charges with their ground state (10 atoms, 4×4×4 k-mesh, further k-points of its own for the field's response): 72 s on 16 vCPUs (Intel Xeon).", "pydefect, finite-size charge corrections, 62 runs: 2 to 3 s each on 4 vCPUs, summing to 2.3 min.", "Its runs, timed or not, include those on the perfect crystal, and the semilocal search for the defect's structures."]}}